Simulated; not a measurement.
{"formula": "SrGe2O5", "space_group": "P-1", "property": "Seebeck coefficient against doping and temperature", "of": {"carriers": "holes"}, "method": {"name": "Boltzmann equation at a constant relaxation time, on HSE06's bands with spin–orbit coupling, as our own script fitted them to its levels and r²SCAN's", "program": "The DFT code and BoltzTraP2 26.3.1", "known_error": "In our only tests with gaps over 1 eV in r²SCAN, on three oxides and TiCoSb, whose gaps reach 2.2 eV, it fell short of all 14 measured coefficients, typically by a third."}, "notes": ["BoltzTraP2 interpolated the bands from 363 k-points that symmetry leaves distinct, and misses further points near the edges by about 1 meV.", "Each mass is that of one parabolic band with as many holes and the same conductivity or Seebeck coefficient.", "The values without an axis are for grains of all orientations side by side. In so low a symmetry the axes are the conductivity's principal ones, which are found anew at each doping and temperature.", "While one sign of carrier conducts, the coefficient depends on how the relaxation time changes with energy, and not on its length. The second set of values has scattering in proportion to the density of states, which in doped crystals missed measurements by more, nearly always falling short, and sometimes had the wrong sign.", "Doping only moves the Fermi level in the static crystal's bands, which is crude at 10²¹ per cm³. Phonon drag and polarons are left out, and whether the crystal can be so doped or so heated isn't calculated.", "The remaining notes are on the crystal's structure and ground state.", "The gap in r²SCAN is typically 20 to 30% too narrow, by our tests."], "caution": "Some of these results are doubtful; see the notes after them.", "values": {"net_doping_per_cm3": [1e+18, 1e+19, 1e+20, 1e+21], "seebeck_coefficient_microvolt_per_K": {"300 K": [718, 520, 323, 135], "600 K": [777, 579, 380, 182], "900 K": [804, 605, 407, 207]}, "seebeck_coefficient_with_scattering_by_density_of_states_microvolt_per_K": {"300 K": [670, 472, 278, 107], "600 K": [754, 555, 358, 166], "900 K": [789, 591, 392, 195]}, "seebeck_coefficient_by_axis_microvolt_per_K": {"best conducting": {"300 K": [718, 520, 323, 134], "600 K": [775, 576, 378, 179], "900 K": [801, 603, 404, 204]}, "second": {"300 K": [718, 520, 323, 137], "600 K": [783, 585, 387, 190], "900 K": [811, 612, 414, 215]}, "third": {"300 K": [720, 521, 324, 129], "600 K": [765, 567, 368, 166], "900 K": [790, 592, 393, 192]}}, "conductivity_over_relaxation_time_1e18_per_ohm_m_s": {"300 K": [0.0085, 0.085, 0.84, 7.7], "600 K": [0.0067, 0.067, 0.67, 6.2], "900 K": [0.0054, 0.054, 0.54, 5.0]}, "conductivity_over_relaxation_time_by_axis_1e18_per_ohm_m_s": {"best conducting": {"300 K": [0.014, 0.14, 1.4, 13], "600 K": [0.011, 0.11, 1.1, 9.9], "900 K": [0.0086, 0.085, 0.85, 7.9]}, "second": {"300 K": [0.0091, 0.091, 0.9, 8.2], "600 K": [0.0074, 0.074, 0.73, 6.9], "900 K": [0.0061, 0.061, 0.61, 5.8]}, "third": {"300 K": [0.0026, 0.026, 0.26, 2.4], "600 K": [0.002, 0.02, 0.2, 1.8], "900 K": [0.0015, 0.015, 0.15, 1.4]}}, "fermi_level_below_the_valence_band_top_eV": {"300 K": [-0.15, -0.09, -0.03, 0.04], "600 K": [-0.36, -0.24, -0.12, 0.01], "900 K": [-0.59, -0.41, -0.23, -0.04]}, "conductivity_mass_in_electron_masses": {"300 K": [3.3, 3.3, 3.3, 3.7], "600 K": [4.2, 4.2, 4.2, 4.6], "900 K": [5.2, 5.2, 5.3, 5.6]}, "seebeck_mass_in_electron_masses": {"300 K": [5.7, 5.7, 5.7, 5.2], "600 K": [4.5, 4.5, 4.5, 4.1], "900 K": [3.7, 3.7, 3.7, 3.4]}, "highest_power_factor_over_relaxation_time_1e10_W_per_m_K2_s": {"300 K": 15, "600 K": 20, "900 K": 21}, "doping_at_that_power_factor_per_cm3": {"300 K": 6e+20, "600 K": 9e+20, "900 K": 1e+21}, "seebeck_coefficient_at_that_power_factor_microvolt_per_K": {"300 K": 171, "600 K": 189, "900 K": 207}, "gap_of_these_bands_eV": 4.34}, "structure": {"cell": {"a": 5.565, "b": 5.632, "c": 6.936, "alpha": 105.64, "beta": 101.31, "gamma": 106.67}, "sites": [["Sr", "2i", 0.3459, 0.6777, 0.2216], ["Ge", "1a", 0, 0, 0], ["Ge", "1b", 0, 0, 0.5], ["Ge", "2i", 0.3018, 0.6818, 0.7314], ["O", "2i", 0.0385, 0.9141, 0.2362], ["O", "2i", 0.0797, 0.695, 0.8798], ["O", "2i", 0.2444, 0.3592, 0.5698], ["O", "2i", 0.2899, 0.8852, 0.5803], ["O", "2i", 0.3885, 0.2244, 0.0834]], "relaxed_in": "r²SCAN", "starting_structure": "a guess, made by putting other elements into another crystal's structure, and relaxing or resizing it with learned potentials"}, "ground_state": {"method": "r²SCAN", "program": "dft", "energy_above_hull_meV_per_atom": 10, "magnetic_order": "none"}, "notes_on_the_results": {"notes": ["The bands are r²SCAN's, corrected by a fit to HSE06's own levels at 44 k-points. Near the edges the fit misses a point that is left out of it by about 2 meV, on average.", "The bands have a gap of 4.34 eV, against a gap of 3.21 eV in r²SCAN with spin–orbit coupling.", "Within 0.3 eV of their top, the valence bands have maxima at a point near k = (0.14, 0.19, −0.17) (2 valleys) and at the zone-boundary point k = (0.5, 0, −0.5) (one valley, 0.24 eV lower). Here k is in the reciprocal axes of the conventional cell. Valleys with a barrier of under 15 meV between them count as one.", "The highest power factor is sought among the dopings of 10¹⁷ to 10²¹ per cm³ that give the coefficient the carriers' own sign, and leave the Fermi level within 0.5 eV of the gap. At 900 K it is still rising at one of those limits."]}, "run_times": {"this_property": ["r²SCAN+SOC single point with band energies, 7 runs (16 atoms, 48 k-points): from 13 s (bands at 14 k-points) to 32 s (bands at 71 k-points) on 16 vCPUs (AMD EPYC), summing to 2.9 min.", "Gaussian-process model of a hybrid's correction to the bands, 3 runs: 2 to 3 s each on 4 vCPUs, summing to 7 s.", "HSE06+SOC single point with band energies, 2 runs (16 atoms, 3×3×3 k-mesh, light settings): 96 s (bands at 12 k-points) and 1.7 min (bands at 18 k-points) on 16 vCPUs (AMD EPYC).", "BoltzTraP2, band interpolation and Boltzmann transport (16 atoms, 9 bands, 363 irreducible k-points): 11 s on 4 vCPUs (Intel Xeon).", "BoltzTraP2, band interpolation and search for valleys (16 atoms, 9 bands, 363 irreducible k-points): 5 s on 4 vCPUs (Intel Xeon).", "Together these used 1.7 vCPU-hours."]}}